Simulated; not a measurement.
{"formula": "Y3Ge5", "space_group": "Fdd2", "property": "lattice thermal conductivity", "of": {"temperature_K": 600}, "method": {"name": "the phonons' Boltzmann equation with three-phonon, four-phonon and isotope scattering but none by electrons, and wave-like tunnelling between branches, on forces from r²SCAN", "program": "The DFT code, phono3py 4.13 and FourPhonon 1.3, with our own scripts for the force constants", "known_error": "In our test on six metals, against the lattice's part in published calculations that have the electrons' scattering, three came within 15% and three were about 2 to 4 times too high, and four carbides and nitrides that we checked for their high values were 4 to 9 times too high."}, "notes": ["The conductivity is a mean over directions, for the perfect lattice as it is at 0 K, whether or not that survives to this temperature.", "The force constants were fitted to the forces in 86 randomly displaced supercells, without the long-range forces of Born charges, which need a gap.", "In r²SCAN the crystal has no gap, or one of under 0.1 eV. Heat that electrons carry, which is most of a good metal's, is left out, and so is their scattering of phonons. In our test, InAs, InSb and black phosphorus, whose calculated gaps are under 0.1 eV, came within 13% of their measured conductivities. Cu, TiC and θ-TaN came within 15% of the lattice's part in published calculations that have that scattering, but W was 4 times as high. Al was about 2 to 3.5 times as high as published even without it. TiN, HfN, TaC and NbC, which were checked for their high values, were 4 to 9 times as high as published lattice parts.", "The strongest bonds set the cubic forces' share, which says little of a loosely held atom.", "The carriers' medians are weighted by the heat that each mode carries, and that of the free path needn't be the product of the other two. These medians follow whichever modes still carry the heat, so more scattering can raise them.", "Branches are counted from the lowest at each wavevector.", "The phonons' mesh has 540 wavevectors, and a listed mode's share of the heat is that of all its equivalent wavevectors together. The modes nearest Γ also stand for the longer waves that the mesh misses, so their shares, and those of the lowest frequencies, depend on the mesh. The four-phonon rates are sampled at random, so the lifetime and share of a mode that is scattered mostly that way can be far off.", "Tunnelling between branches is in the conductivity, and is left out of the shares of the heat and of the medians. Tunnelling isn't calculated again for any figure in grains, with one isotope or without four-phonon scattering.", "The grains' walls are taken to scatter every phonon.", "The heat capacity and the diffusivity too are the vibrations' alone.", "The supercells' electrons are smeared by 0.2 eV, which weakens any anomaly that comes from the Fermi surface.", "Wavevectors q are in the reciprocal axes of the conventional cell."], "caution": "Some of these results are doubtful; see the notes after them.", "values": {"conductivity_W_per_m_K": 0.85, "conductivity_by_axis_W_per_m_K": {"a": 0.96, "b": 0.8, "c": 0.78}, "isotopically_pure_conductivity_W_per_m_K": 0.85, "conductivity_in_100_nm_grains_W_per_m_K": 0.77, "lattice_thermal_diffusivity_mm2_per_s": 0.44, "isochoric_heat_capacity_MJ_per_m3_K": 1.91, "heat_carriers": {"median_free_path_nm": 7.4, "median_speed_km_per_s": 2.4, "median_lifetime_ps": 3.1, "percent_of_heat_capacity_that_carries_half_the_heat": 0.5}, "frequency_below_which_heat_is_carried_cm-1": {"50%": 38, "90%": 139}, "percent_of_heat_by_frequency_cm-1": {"0 to 20": 13, "20 to 40": 40, "40 to 60": 9, "60 to 80": 9, "80 to 100": 7, "100 to 120": 6, "120 to 140": 7, "140 to 160": 4, "160 to 180": 4, "over 180": 2}, "percent_of_heat_by_branch": {"1": 22, "2": 25, "3": 14, "4": 2, "5": 3, "6": 3, "7 to 48": 31}, "modes_that_carry_the_most_heat": [{"branch": 3, "at": "q = (0, 0, 1/5)", "equivalent_wavevectors": 2, "frequency_cm-1": 23, "speed_km_per_s": 4.6, "lifetime_ps": 14, "percent_of_heat": 3.9}, {"branch": 3, "at": "q = (1/9, 0, 0)", "equivalent_wavevectors": 2, "frequency_cm-1": 32, "speed_km_per_s": 4.9, "lifetime_ps": 7.7, "percent_of_heat": 3.5}, {"branch": 2, "at": "q = (0, 1/3, 0)", "equivalent_wavevectors": 2, "frequency_cm-1": 18, "speed_km_per_s": 2.8, "lifetime_ps": 21, "percent_of_heat": 3.0}, {"branch": 1, "at": "q = (0, 0, 1/5)", "equivalent_wavevectors": 2, "frequency_cm-1": 13, "speed_km_per_s": 2.7, "lifetime_ps": 28, "percent_of_heat": 2.6}, {"branch": 2, "at": "q = (1/9, 1/3, 1/5)", "equivalent_wavevectors": 8, "frequency_cm-1": 30, "speed_km_per_s": 2.8, "lifetime_ps": 5.9, "percent_of_heat": 2.5}, {"branch": 2, "at": "q = (1/9, 0, 1/5)", "equivalent_wavevectors": 4, "frequency_cm-1": 23, "speed_km_per_s": 2.8, "lifetime_ps": 10, "percent_of_heat": 2.3}, {"branch": 2, "at": "q = (1/9, 0, 0)", "equivalent_wavevectors": 2, "frequency_cm-1": 18, "speed_km_per_s": 2.7, "lifetime_ps": 16, "percent_of_heat": 2.2}, {"branch": 2, "at": "q = (0, 0, 1/5)", "equivalent_wavevectors": 2, "frequency_cm-1": 14, "speed_km_per_s": 2.8, "lifetime_ps": 22, "percent_of_heat": 2.1}], "heat_capacity_weighted_anharmonic_linewidth_percent_of_frequency": 6.5, "cubic_forces_at_classical_thermal_displacements_percent_of_harmonic": 28, "four_phonon_percent_of_heat_carrying_phonons_scattering": 18, "tunnelling_percent_of_conductivity": 44}, "structure": {"cell": {"a": 5.77, "b": 17.351, "c": 13.749}, "sites": [["Y", "8a", 0, 0, 0], ["Y", "16b", 0.0115, 0.1674, 0.5075], ["Ge", "8a", 0, 0, 0.4439], ["Ge", "16b", -0.0021, 0.1627, 0.0865], ["Ge", "16b", 0.0573, 0.1846, 0.9057]], "relaxed_in": "r²SCAN", "starting_structure": "a calculated one from the Materials Project"}, "ground_state": {"method": "r²SCAN", "program": "dft", "energy_above_hull_meV_per_atom": 0, "magnetic_order": "none"}, "notes_on_the_results": {"notes": ["The conductivity would be 19% higher without four-phonon scattering, and 1% higher in the relaxation-time approximation.", "Our own correction for the longest sound waves, which phono3py's mesh samples poorly, gives 9% of the conductivity.", "At 600 K its phonons are strongly damped. Heat then also shifts their frequencies, which is left out, and can change the value by a third or more.", "A separate calculation of its harmonic spectrum, by frozen waves, found no imaginary mode at its own wavevectors.", "The remaining notes are on the crystal's structure and ground state.", "Learned potentials relaxed some other structures of this formula and put them higher, and DFT didn't calculate them, so one may still be lower."]}, "run_times": {"this_property": ["Drawing of randomly displaced supercells: 2 s on 4 vCPUs (Intel Xeon).", "r²SCAN single point, 90 runs: from 17 s (48 atoms, 16 k-points) to 2.3 min (80 atoms, 40 k-points) on 16 vCPUs (AMD EPYC), summing to 83 min.", "phono3py and FourPhonon, phonon Boltzmann transport with three-phonon scattering and randomly sampled four-phonon processes, after a fit of force constants to given forces (16 atoms, 540 three-phonon q-points): 6.2 min on 16 vCPUs (Intel Xeon).", "Together these used 24 vCPU-hours."]}}